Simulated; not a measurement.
{"formula": "K2NiF4", "space_group": "I4/mmm", "property": "refractive index and optical absorption", "method": {"name": "r²SCAN+U by independent particles, moved to HSE06's gap, without excitons, local fields, phonons or spin–orbit coupling", "program": "dft", "known_error": "We have no test on magnets, and in our tests on 54 other crystals with direct gaps over 1.2 eV, it missed the refractive index measured below the gap by 3% on average."}, "notes": ["In a magnet one shift for all transitions is crude, and those within an ion's own shell, which colour many such crystals, are missing.", "The onsets share the error of HSE06's gap. In our tests on 44 magnetic insulators of 3d metals, HSE06 missed the measured gap, mostly an edge of absorption, by 0.7 eV on average, and was usually too wide.", "The remaining notes are on the crystal's structure and ground state.", "In our tests on five chlorides and bromides, the gap in r²SCAN with a U was up to 1.5 eV too narrow. We have tested no fluoride, whose gap may be several eV too narrow.", "r²SCAN+U can choose the wrong magnetic order, or give one to a crystal that really has none."], "values": {"refractive_index_at_long_wavelengths": 1.46, "electronic_permittivity": 2.14, "refractive_index_at_589_nm": 1.47, "birefringence_at_long_wavelengths": 0.003, "birefringence_at_589_nm": 0.004, "abbe_number": 77, "onset_of_direct_absorption_at_1_per_μm_eV": 6.48, "onset_above_band_gap_eV": 0.14, "onset_of_direct_absorption_at_10_per_μm_eV": 6.56, "direct_absorption_at_589_nm_per_μm": 0, "efficiency_of_an_ideal_solar_cell_0.5_μm_thick_by_direct_absorption_percent": 0.0}, "structure": {"cell": {"a": 4.01, "c": 13.039}, "sites": [["K", "4e", 0, 0, 0.3548], ["Ni", "2a", 0, 0, 0], ["F", "4c", 0, 0.5, 0], ["F", "4e", 0, 0, 0.1539]], "relaxed_in": "r²SCAN+U (U = 2.4 eV on Ni)", "starting_structure": "a measured one from the Crystallography Open Database"}, "measured": ["The measured refractive index is 1.432, with very low double refraction, on a powder (Swanson et al., NBS Monograph 25, Section 10, 1972).", "An index that is measured with visible or near-infrared light lies above its long-wavelength limit, and the more so the nearer the light is to the gap."], "ground_state": {"method": "r²SCAN+U", "program": "dft", "energy_above_hull_meV_per_atom": 0, "magnetic_order": "antiferromagnetic"}, "notes_on_the_results": {"notes": ["Every transition is moved up by 1.10 eV, which makes the least direct gap 6.37 eV, as in HSE06. The band gap in HSE06 is 6.34 eV, and without phonons nothing is absorbed between the two.", "The transition across r²SCAN+U's least direct gap is forbidden or nearly so: its Kane energy 2|p|²/m is under 0.01 eV. No transition at that point up to 3.0 eV higher has a mean Kane energy of 1 eV.", "Some polarisation reaches 1 per μm at 6.47 eV, and at 7.26 eV all of them do, a spread of 0.79 eV. By axis, it is first reached at 6.47 eV across c and 7.26 eV along c. In between, the strongest absorption falls back to 0.65 per μm, at 6.95 eV.", "Up to 13 eV, the mean ε₂, smoothed, has 7 peaks, of which the lowest in energy and the most prominent are 0.53 at 6.7 eV, 1.1 at 7.2 eV, 1.2 at 8.9 eV and 1.4 at 12.5 eV."]}, "run_times": {"this_property": ["HSE06 single point with band energies (14 atoms, 36 k-points, bands at 3 k-points, spin-polarised): 25 s on 16 vCPUs (AMD EPYC).", "r²SCAN+U single point with independent-particle optics, 2 runs (14 atoms, 200 k-points, spin-polarised): 22 s (1 k-point for the optics, 38 empty bands) and 5.3 min (55 empty bands) on 16 vCPUs.", "Together these used 97 vCPU-minutes."]}}